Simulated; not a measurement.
{"formula": "Co3GaC", "space_group": "Pm-3m", "property": "magnetic moments under pressure", "method": {"name": "r²SCAN, from cells of slightly less and more volume with the shape and atoms relaxed, at 0 K", "program": "dft", "known_error": "In our tests of r²SCAN on three strongly magnetic metals, the net moment's fall with pressure was within 12% of the measured one in two of them, but three times too small in YFe₂, and in 29 crystals whose d ln m/d ln V was 1 or more, another meta-GGA found no magnetic order in half, and typically differed by a factor of two in the rest."}, "notes": ["The remaining notes are on the crystal's structure and ground state.", "r²SCAN puts the magnetic metals Cr, Fe and Co too low in energy beside many of their compounds, so one that has been made can seem unstable, most of all where that element is among its competing phases.", "r²SCAN can give a metal moments that are too large, or that the real one lacks, and can choose the wrong order."], "structure": {"cell": {"a": 3.728}, "sites": [["Co", "3c", 0, 0.5, 0.5], ["Ga", "1a", 0, 0, 0], ["C", "1b", 0.5, 0.5, 0.5]], "relaxed_in": "r²SCAN", "starting_structure": "a calculated one, made by putting other elements into a structure from the Materials Project or the Crystallography Open Database and relaxing it with the learned potential PET-OMat"}, "values": {"log_moment_slope_with_log_volume": 1.35, "hydrostatic_bulk_modulus_GPa": 222}, "ground_state": {"method": "r²SCAN", "program": "dft", "energy_above_hull_meV_per_atom": 101, "magnetic_order": "ferromagnetic"}, "notes_on_the_results": {"notes": ["With 2% less and more volume (steps of 0.02 in ln V), and the shape and atoms relaxed, in the same magnetic order, the pressure changes by +4.64 and −4.25 GPa, which is a bulk modulus of 222 GPa.", "The integral of the spin density's size, which is 0.68 μB per atom, changes by −2.80% when squeezed and by +2.61% when stretched, so d ln m/d ln V is 1.35. The net moment changes by −0.075 and +0.068 μB per formula unit."]}, "run_times": {"this_property": ["r²SCAN relaxation in a fixed cell, 3 runs (5 atoms, 13×13×13 k-mesh, spin-polarised, 1 step): 7 to 10 s each on 16 vCPUs (AMD EPYC), summing to 25 s."]}}